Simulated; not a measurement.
{"formula": "Se2S", "space_group": "C2", "property": "quasiparticle band gap", "method": {"name": "G₀W₀ from r²SCAN, without phonons or spin–orbit coupling, but for the values that name the coupling", "program": "dft", "known_error": "In our tests on 44 semiconductors without heavy atoms, none an oxide, G₀W₀ from r²SCAN missed the measured band gap by 0.15 eV on average, and was more often too wide."}, "notes": ["For the gap with spin–orbit coupling, each band edge is moved as the coupling moves it in r²SCAN.", "The DFT code gives the quasiparticle levels, and our own scripts extrapolate them in plane waves and k-points and interpolate them onto a denser mesh of k-points.", "Coordinates of k are in the reciprocal axes of the conventional cell."], "structure": {"cell": {"a": 7.288, "b": 4.448, "c": 4.824, "beta": 90.69}, "sites": [["Se", "4c", 0.1148, 0, 0.3256], ["S", "2a", 0, 0.6933, 0]], "relaxed_in": "r²SCAN+rVV10", "starting_structure": "a calculated one from the Alexandria database"}, "values": {"band_gap_eV": 2.24, "gap_type": "indirect", "valence_top_at": "zone-boundary point k = (1, 0, −0.5)", "conduction_bottom_at": "near k = (0, 0.67, 0.5)", "least_direct_gap_eV": 2.41, "least_direct_gap_at": "near k = (1, 0.28, −0.5)", "numerical_error_eV": 0.07, "quasiparticle_weight_at_valence_top": 0.75, "quasiparticle_weight_at_conduction_bottom": 0.75, "gap_between_the_same_states_in_r²SCAN_eV": 1.47, "gap_between_the_same_states_with_bare_exchange_eV": 7.2, "band_gap_with_spin_orbit_eV": 2.24, "least_direct_gap_with_spin_orbit_eV": 2.37}, "ground_state": {"method": "r²SCAN+rVV10", "program": "dft", "energy_above_hull_meV_per_atom": 35, "band_gap_eV": 1.45, "magnetic_order": "none"}, "notes_on_the_results": {"notes": ["G₀W₀ starts from r²SCAN without rVV10, whose gap on this structure is 1.47 eV.", "On 144 k-points, with the screening and the empty bands cut off at 100 eV, G₀W₀'s gap is an unconverged 2.18 eV. Extrapolating the mesh, from 75 and 144 points, changes that by +0.04 eV. Extrapolating the basis, by runs with harder PAW files and cutoffs of up to 400 eV on a coarser mesh, and by a remainder that is fitted to higher cutoffs in small cells, changes it by +0.03 eV. The numerical error is about ±0.07 eV, mostly from the basis.", "Spin–orbit coupling changes r²SCAN's gap by under 0.02 eV."]}, "run_times": {"this_property": ["G₀W₀@r²SCAN quasiparticle energies with their ground state, 5 runs (3 atoms): from 4 s (2×2×2 k-mesh, 197 bands, 100 eV screening cutoff) to 46 s (2×2×2 k-mesh, 1,439 bands, 400 eV screening cutoff) on 4 vCPUs (AMD EPYC), summing to 88 s.", "G₀W₀@r²SCAN quasiparticle energies with their ground state (3 atoms, 144 k-points, 197 bands, 100 eV screening cutoff): 17 s on 16 vCPUs (AMD EPYC).", "r²SCAN+rVV10 single point with band energies, 2 runs (3 atoms, 128 k-points): 4 s (bands at 2 k-points) and 5 s (bands at 63 k-points) on 4 vCPUs (AMD EPYC).", "r²SCAN single point, 2 runs (3 atoms): 6 s (128 k-points) and 9 s (486 k-points) on 4 vCPUs (Intel Xeon).", "r²SCAN single point with band energies, 3 runs (3 atoms, 128 k-points): from 6 s (bands at 27 k-points) to 11 s (bands at 215 k-points) on 4 vCPUs (Intel Xeon), summing to 24 s.", "r²SCAN+SOC single point with band energies (3 atoms, 128 k-points, with a search for the band edges over many further k-points): 22 s on 4 vCPUs (AMD EPYC).", "r²SCAN single point with band energies (3 atoms, 128 k-points, bands at 2 k-points): 4 s on 4 vCPUs (AMD EPYC).", "Together these used 15 vCPU-minutes."]}}